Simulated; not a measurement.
{"series": "Core levels of the products of the adsorption of fluorinating gases on hydroxylated monoclinic HfO₂(001), with 7.6 bridging OH per nm²", "what_changes": "the gas", "about": "These values are gathered from the members' own records, and the series may have further members that aren't given here. A pair of members is compared in the methods that have both. The methods disagree on it if two put it in opposite orders, each by more than any stated margin, and it's otherwise too close to tell if one is within that margin. Signs are counted likewise. A percentage is null where the mean size is within the margin. Agreement between methods doesn't show that they're right.", "quantities": [{"quantity": "F 1s binding energy from the clean face's vacuum level, in eV", "methods_and_checks": ["Plane-wave PAW DFT in VASP 6.6.1, as the difference of total energies with and without a core hole, corrected on a surface for the hole's periodic images. Each functional takes the same structure, which r²SCAN+rVV10 in our DFT code relaxed, mostly from a learned potential's proposal. Each element's binding energies are tied to one measured line, so the functionals' agreement on their size shows little, and it's their changes between members that test them. The runs have a frozen core, and on our test molecules r²SCAN's 2p shifts of Al, Si, P and S were on average 6 to 7% larger than all-electron PySCF's, by up to 0.6 eV, and some metals' were off by as large a share or more. A small shift whose initial- and final-state parts nearly cancel can be off by a larger one. A member with unlike atoms of an element gives the sort that its note names. Unless the quantity names an element, that atom can be of another element from one member to the next, as the one that binds comes first. Outside metals each face has its own zero, its vacuum level, so a change of binding energy between faces includes that of their potentials, and spectra wouldn't show it as it stands. Members can differ in their site and coverage, and their own records have the known errors."], "members": [{"member": "HF", "note": "1s of F, bonded to Hf of the surface; its sort is unchecked against measurements", "r²SCAN": 689.0, "HSE06": 688.95, "PBEsol": 689.05}, {"member": "F2", "note": "1s of F, bonded to Hf of the surface; the mean of 1 at 688.57 and 1 at 689.31 in r²SCAN; its sort is unchecked against measurements", "r²SCAN": 688.94, "HSE06": 688.87, "PBEsol": 688.99}, {"member": "NF3", "note": "1s of F, bonded to 2 Hf of the surface; its sort is unchecked against measurements", "r²SCAN": 689.91, "HSE06": 689.87, "PBEsol": 689.88}, {"member": "ClF3", "note": "1s of F, bonded to Hf of the surface; its sort is unchecked against measurements", "r²SCAN": 688.65, "HSE06": 688.59, "PBEsol": 688.7}, {"member": "XeF2", "note": "1s of F, bonded to 2 Hf of the surface; its sort is unchecked against measurements", "r²SCAN": 690.47, "HSE06": 690.42, "PBEsol": 690.42}], "agreement": {"margin": 0.1, "all methods": {"on_each_member's_sign": {"agree": 5, "disagree": 0}, "on_each_pair's_order": {"agree": 9, "disagree": 0, "too_close_to_tell": 1}}, "HSE06 against r²SCAN": {"on_each_member's_sign": {"agree": 5, "disagree": 0}, "on_each_pair's_order": {"agree": 9, "disagree": 0, "too_close_to_tell": 1}, "mean_difference": -0.054, "mean_absolute_difference_as_percent_of_the_mean_size": 0.0, "mean_absolute_difference_in_changes_between_members_as_percent_of_their_mean_size": 1.5}, "PBEsol against r²SCAN": {"on_each_member's_sign": {"agree": 5, "disagree": 0}, "on_each_pair's_order": {"agree": 9, "disagree": 0, "too_close_to_tell": 1}, "mean_difference": 0.014, "mean_absolute_difference_as_percent_of_the_mean_size": 0.0, "mean_absolute_difference_in_changes_between_members_as_percent_of_their_mean_size": 6.1}}}, {"quantity": "shift of the named atom's line from the free molecule's, in eV", "methods_and_checks": ["Plane-wave PAW DFT in VASP 6.6.1, as the difference of total energies with and without a core hole, corrected on a surface for the hole's periodic images. Each functional takes the same structure, which r²SCAN+rVV10 in our DFT code relaxed, mostly from a learned potential's proposal. Each element's binding energies are tied to one measured line, so the functionals' agreement on their size shows little, and it's their changes between members that test them. The runs have a frozen core, and on our test molecules r²SCAN's 2p shifts of Al, Si, P and S were on average 6 to 7% larger than all-electron PySCF's, by up to 0.6 eV, and some metals' were off by as large a share or more. A small shift whose initial- and final-state parts nearly cancel can be off by a larger one. A member with unlike atoms of an element gives the sort that its note names. Unless the quantity names an element, that atom can be of another element from one member to the next, as the one that binds comes first. Outside metals each face has its own zero, its vacuum level, so a change of binding energy between faces includes that of their potentials, and spectra wouldn't show it as it stands. Members can differ in their site and coverage, and their own records have the known errors."], "members": [{"member": "HF", "note": "1s of F, bonded to Hf of the surface; counted from free HF's F bonded to H; its sort is unchecked against measurements", "r²SCAN": -5.31, "HSE06": -5.36, "PBEsol": -5.26}, {"member": "F2", "note": "1s of F, bonded to Hf of the surface; the mean of 1 at -8.18 and 1 at -7.43 in r²SCAN; counted from free F2's F bonded to F; its sort is unchecked against measurements", "r²SCAN": -7.8, "HSE06": -7.86, "PBEsol": -7.86}, {"member": "NF3", "note": "1s of F, bonded to 2 Hf of the surface; counted from free NF3's F bonded to N; its sort is unchecked against measurements", "r²SCAN": -4.88, "HSE06": -4.98, "PBEsol": -4.89}, {"member": "XeF2", "note": "1s of F, bonded to 2 Hf of the surface; counted from free XeF2's F bonded to Xe; its sort is unchecked against measurements", "r²SCAN": -0.88, "HSE06": -0.8, "PBEsol": -1.04}], "agreement": {"margin": 0.1, "all methods": {"on_each_member's_sign": {"agree": 4, "disagree": 0}, "on_each_pair's_order": {"agree": 6, "disagree": 0}}, "HSE06 against r²SCAN": {"on_each_member's_sign": {"agree": 4, "disagree": 0}, "on_each_pair's_order": {"agree": 6, "disagree": 0}, "mean_difference": -0.0325, "mean_absolute_difference_as_percent_of_the_mean_size": 1.5, "mean_absolute_difference_in_changes_between_members_as_percent_of_their_mean_size": 2.6}, "PBEsol against r²SCAN": {"on_each_member's_sign": {"agree": 4, "disagree": 0}, "on_each_pair's_order": {"agree": 6, "disagree": 0}, "mean_difference": -0.045, "mean_absolute_difference_as_percent_of_the_mean_size": 1.5, "mean_absolute_difference_in_changes_between_members_as_percent_of_their_mean_size": 3.2}}}, {"quantity": "shift from the substrate's own line, of a surface atom that the species has changed, in eV", "methods_and_checks": ["Plane-wave PAW DFT in VASP 6.6.1, as the difference of total energies with and without a core hole, corrected on a surface for the hole's periodic images. Each functional takes the same structure, which r²SCAN+rVV10 in our DFT code relaxed, mostly from a learned potential's proposal. Each element's binding energies are tied to one measured line, so the functionals' agreement on their size shows little, and it's their changes between members that test them. The runs have a frozen core, and on our test molecules r²SCAN's 2p shifts of Al, Si, P and S were on average 6 to 7% larger than all-electron PySCF's, by up to 0.6 eV, and some metals' were off by as large a share or more. A small shift whose initial- and final-state parts nearly cancel can be off by a larger one. A member with unlike atoms of an element gives the sort that its note names. Unless the quantity names an element, that atom can be of another element from one member to the next, as the one that binds comes first. Outside metals each face has its own zero, its vacuum level, so a change of binding energy between faces includes that of their potentials, and spectra wouldn't show it as it stands. Members can differ in their site and coverage, and their own records have the known errors."], "members": [{"member": "HF", "note": "4f7/2 of surface Hf bonded to 6 O, and to F of the species; its sort is unchecked against measurements", "r²SCAN": 0.43, "HSE06": 0.46, "PBEsol": 0.41}, {"member": "F2", "note": "4f7/2 of surface Hf bonded to 6 O, and to F of the species; its sort is unchecked against measurements", "r²SCAN": -0.13, "HSE06": -0.13, "PBEsol": -0.11}, {"member": "NF3", "note": "4f7/2 of surface Hf bonded to 6 O, and to F of the species; the mean of 1 at -0.12 and 2 at 0.49 in r²SCAN; its sort is unchecked against measurements", "r²SCAN": 0.29, "HSE06": 0.31, "PBEsol": 0.28}, {"member": "ClF3", "note": "4f7/2 of surface Hf bonded to 6 O, and to F of the species; the mean of 1 at -0.15 and 1 at 0.66 in r²SCAN; its sort is unchecked against measurements", "r²SCAN": 0.26, "HSE06": 0.28, "PBEsol": 0.25}, {"member": "XeF2", "note": "4f7/2 of surface Hf bonded to 5 O, and to F of the species; its sort is unchecked against measurements", "r²SCAN": 0.47, "HSE06": 0.5, "PBEsol": 0.46}], "agreement": {"margin": 0.1, "all methods": {"on_each_member's_sign": {"agree": 5, "disagree": 0}, "on_each_pair's_order": {"agree": 8, "disagree": 0, "too_close_to_tell": 2}}, "HSE06 against r²SCAN": {"on_each_member's_sign": {"agree": 5, "disagree": 0}, "on_each_pair's_order": {"agree": 8, "disagree": 0, "too_close_to_tell": 2}, "mean_difference": 0.02, "mean_absolute_difference_as_percent_of_the_mean_size": 6.3, "mean_absolute_difference_in_changes_between_members_as_percent_of_their_mean_size": 5.1}, "PBEsol against r²SCAN": {"on_each_member's_sign": {"agree": 5, "disagree": 0}, "on_each_pair's_order": {"agree": 8, "disagree": 0, "too_close_to_tell": 2}, "mean_difference": -0.006, "mean_absolute_difference_as_percent_of_the_mean_size": 4.4, "mean_absolute_difference_in_changes_between_members_as_percent_of_their_mean_size": 5.8}}}]}